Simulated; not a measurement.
{"formula": "P2TeS8", "space_group": "C2/m", "property": "large polarons", "method": {"name": "r²SCAN+rVV10, by Fröhlich's model and Feynman's solution of it, from the band masses, the Born charges and the vibrations at Γ, with the response to a field in r²SCAN", "program": "dft", "known_error": "In our tests on six simple semiconductors and halides, the electrons' coupling lay within 20% of the value that follows from measurements in five (listed by Devreese, arXiv:cond-mat/0004497) and was half of it in CuCl (whose measured phonon we took from memory), and holes, edges of d or f bands and compounds of Pb, Bi or Po weren't tested."}, "notes": ["Spin–orbit coupling is left out. Where an edge is made of the levels of Te, other than s levels, it can change that carrier's mass severalfold, and the other values change with the mass.", "Masses are in electron masses, at the polar phonons' energy from each band edge, and α is the Fröhlich coupling. The model leaves out short-range forces, which can trap a carrier whatever its α.", "Here k is in the reciprocal vectors of the cell that is given.", "The remaining notes are on the crystal's structure and ground state.", "Without spin–orbit coupling, a narrow gap in r²SCAN+rVV10 of a compound of Sb, Te, Hg or Tl can be too wide as well as too narrow."], "caution": "Some of these results are doubtful; see the notes after them.", "values": {"electron_frohlich_coupling": null, "electron_polaron_binding_meV": null, "electron_polaron_mass_m_e": null, "hole_frohlich_coupling": null, "hole_polaron_binding_meV": null, "hole_polaron_mass_m_e": null, "mean_longitudinal_polar_phonon_meV": null}, "structure": {"cell": {"a": 9.476, "b": 10.61, "c": 6.065, "beta": 108.35}, "sites": [["P", "4i", 0.2344, 0, 0.6961], ["Te", "2a", 0, 0, 0], ["S", "4i", 0.2465, 0, 0.3669], ["S", "4i", 0.4704, 0, 0.8163], ["S", "8j", 0.1445, 0.1547, 0.7939]], "relaxed_in": "r²SCAN+rVV10", "starting_structure": "a calculated one from the Alexandria database"}, "ground_state": {"method": "r²SCAN+rVV10", "program": "dft", "energy_above_hull_meV_per_atom": 87, "magnetic_order": "none"}, "notes_on_the_results": {"notes": ["A vibration at Γ is imaginary, at 50i cm⁻¹, so the crystal would distort. That vibration's kinetic energy is 100% S.", "ε∞ is 7.70. What follows is for the undistorted crystal, and leaves out any vibration that stays imaginary with the long wave's own field. By the others, 1/ε∞ − 1/ε₀, as a mean over directions, is 0.0776. The longitudinal polar modes that screen most lie between 13 and 72 meV. One mean stands for them only roughly. Of all this, only ε∞ counts as a value.", "Electrons, at the zone-boundary point k = (1, 0, −0.5): the conductivity mass is 0.21, and α uses ⟨√m⟩² = 0.48. Summed over the polar modes, α is 1.32, and with a mean phonon of 29 meV the length √(ħ/2mω) is 16.5 Å. The polaron is bound by 38.7 meV, and its mass is 0.34. With the band's anisotropy, the coupling is taken to add to the polaron's mass as α = 2.35 would in a round band. By direction and band, the masses run from about 0.069 to 3.6 or more, so one mass stands for them only roughly. At 0.36 Å⁻¹ from this edge the band is still within 0.05 eV of it, where even the heaviest fitted mass would put it 0.13 eV away. So the band is flatter along that way than the model takes it to be, or has another valley there, and these carriers' values are rough. None of these numbers for the electrons counts as a value, since the crystal would distort.", "Holes, at the zone-boundary point k = (0, 0, 0.5): the conductivity mass is 2.6, and α uses ⟨√m⟩² = 2.8. Summed over the polar modes, α is 2.90, and with a mean phonon of 29 meV the length √(ħ/2mω) is 6.9 Å. The polaron is bound by 87.4 meV, and its mass is 5.0. By direction and band, the masses run from about 1.6 to 4.8 or more, so one mass stands for them only roughly. None of these numbers for the holes counts as a value, since the crystal would distort, and since in r²SCAN+rVV10 another valley at the zone-boundary point k = (1, 0, −0.5), or a flat stretch of the band, lies within 0.05 eV of their edge, and the model leaves that out.", "With so narrow a calculated gap, ε∞ and a light band's mass can be far off, and the polarons' values with them."]}, "run_times": {"this_property": ["r²SCAN+rVV10 finite-difference Γ-point phonons with their ground state (11 atoms, 80 k-points): 2.7 min on 16 vCPUs (Intel Xeon).", "r²SCAN DFPT permittivity and Born charges with their ground state (11 atoms, 80 k-points, 150-point k-mesh for the density and further k-points of its own for the field's response): 1.9 min on 16 vCPUs (Intel Xeon).", "r²SCAN+rVV10 single point with band energies, 2 runs (11 atoms, 36 k-points, bands at 105 k-points): 8 to 11 s each on 16 vCPUs (Intel Xeon).", "r²SCAN+rVV10 single point with band energies, 4 runs (11 atoms, 36 k-points): from 8 s (bands at 1 k-point) to 19 s (bands at 20 k-points) on 4 vCPUs (Intel Xeon), summing to 50 s.", "Together these used 82 vCPU-minutes."]}}